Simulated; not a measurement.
{"formula": "Rb2KRuO4", "space_group": "C2", "property": "refractive index and optical absorption", "method": {"name": "r²SCAN by independent particles, moved to HSE06's gap, without excitons, local fields, phonons or spin–orbit coupling", "program": "dft", "known_error": "We have no test on magnets, and in our tests on 54 other crystals with direct gaps over 1.2 eV, it missed the refractive index measured below the gap by 3% on average."}, "notes": ["The onsets share the error of HSE06's gap. In our one test on a magnet of a 4d or 5d metal HSE06's gap was about 2 eV wider than the measured one, and in 44 magnetic insulators of 3d metals it missed by 0.7 eV on average.", "The remaining notes are on the crystal's structure and ground state.", "r²SCAN can choose the wrong magnetic order, or give one to a crystal that really has none."], "caution": "Some of these results are doubtful; see the notes after them.", "values": {"refractive_index_at_long_wavelengths": 1.84, "electronic_permittivity": 3.4, "refractive_index_at_589_nm": 1.96, "refractive_index_at_589_nm_by_polarisation": {"along b": 1.86, "at 7° from a": 1.99, "nearly perpendicular to the ab plane": 2.03}, "birefringence_at_long_wavelengths": 0.121, "birefringence_at_589_nm": 0.178, "abbe_number": null, "onset_of_direct_absorption_at_1_per_μm_eV": 2.27, "onset_above_band_gap_eV": 0.09, "onset_of_direct_absorption_at_10_per_μm_eV": 2.58, "direct_absorption_at_589_nm_per_μm": 0, "efficiency_of_an_ideal_solar_cell_0.5_μm_thick_by_direct_absorption_percent": 14.0}, "structure": {"cell": {"a": 8.476, "b": 7.31, "c": 6.652, "beta": 129.41}, "sites": [["Rb", "2a", 0, 0, 0], ["Rb", "2b", 0, 0.7882, 0.5], ["K", "2a", 0, 0.5006, 0], ["Ru", "2b", 0, 0.3059, 0.5], ["O", "4c", 0.173, 0.2078, 0.8273], ["O", "4c", 0.176, 0.4357, 0.4839]], "relaxed_in": "r²SCAN", "starting_structure": "a calculated one from the Alexandria database"}, "ground_state": {"method": "r²SCAN", "program": "dft", "energy_above_hull_meV_per_atom": 45, "magnetic_order": "antiferromagnetic"}, "notes_on_the_results": {"notes": ["Every transition is moved up by 1.36 eV, which makes the least direct gap 2.23 eV, as in HSE06. The band gap in HSE06 is 2.18 eV, and without phonons nothing is absorbed between the two.", "The transition across r²SCAN's least direct gap is forbidden or nearly so: its Kane energy 2|p|²/m is under 0.01 eV. No transition at that point up to 3.0 eV higher has a mean Kane energy of 1 eV.", "Some polarisation reaches 1 per μm at 2.24 eV, and at 2.60 eV all of them do, a spread of 0.36 eV. The first polarisation lies at 20° from a and the last along b, 90° apart. In between, the strongest absorption falls back to 1.5 per μm, at 2.37 eV.", "Up to 9 eV, the mean ε₂, smoothed by 0.1 eV, has 7 peaks, of which the lowest in energy and the most prominent are 1.4 at 2.7 eV, 2.9 at 5.2 eV, 2.9 at 6.1 eV and 4.5 at 7.3 eV.", "The mean index rises by 0.4040 from 656 to 486 nm, for an Abbe number of 2.4, which doesn't count, since the crystal absorbs at or near those wavelengths.", "Sunlight (AM1.5G) offers 11.0 mA/cm² above the band gap of 2.18 eV, of which a film 500 nm thick on a mirror, with no reflection at its front, absorbs 8.1. With only the radiative loss of a perfect absorber with that gap, a film's efficiency would be 14.0%. That is as uncertain as the absorption near the edge.", "The shift exceeds the gap that it corrects, so the strength of the absorption near the edge is uncertain. Where that absorption is strong, the index is uncertain too, even at long wavelengths. In a magnet one shift for all transitions is crude, and those within an ion's own shell, which colour many such crystals, are missing.", "The remaining notes are on the crystal's structure and ground state.", "The crystal's relaxation began in space group I-4 with 8 atoms in the primitive cell, and didn't keep that symmetry.", "Without a U, the gap in r²SCAN of a compound with moments on an open d shell can be several times too narrow.", "The ground state leaves out spin–orbit coupling, which is strong on Ru, and can change or remove the moments, and with them the order and any gap."]}, "run_times": {"this_property": ["HSE06 single point with band energies (16 atoms, 30 k-points, bands at 6 k-points, spin-polarised): 28 s on 16 vCPUs (AMD EPYC).", "r²SCAN single point with independent-particle optics (16 atoms, 147 k-points, 139 bands, k·p interpolation between the k-points, spin-polarised): 69 s on 16 vCPUs (Intel Xeon).", "r²SCAN single point with independent-particle optics (16 atoms, 147 k-points, 1 k-point for the optics, 33 empty bands, spin-polarised): 59 s on 16 vCPUs (Intel Xeon).", "Together these used 42 vCPU-minutes."]}}